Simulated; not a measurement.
{"formula": "LiBa2ReO6", "space_group": "Fm-3m", "property": "Seebeck coefficient against doping and temperature", "of": {"carriers": "holes"}, "method": {"name": "Boltzmann equation at a constant relaxation time, on HSE06's bands with spin–orbit coupling, as our own script fitted them to its levels and r²SCAN's", "program": "The DFT code and BoltzTraP2 26.3.1", "known_error": "In our only tests with gaps over 1 eV in r²SCAN, on three oxides and TiCoSb, whose gaps reach 2.2 eV, it fell short of all 14 measured coefficients, typically by a third."}, "notes": ["BoltzTraP2 interpolated the bands from 59 k-points that symmetry leaves distinct, and misses further points near the edges by about 1 meV.", "Each mass is that of one parabolic band with as many holes and the same conductivity or Seebeck coefficient.", "While one sign of carrier conducts, the coefficient depends on how the relaxation time changes with energy, and not on its length. The second set of values has scattering in proportion to the density of states, which in doped crystals missed measurements by more, nearly always falling short, and sometimes had the wrong sign.", "Doping only moves the Fermi level in the static crystal's bands, which is crude at 10²¹ per cm³. Phonon drag and polarons are left out, and whether the crystal can be so doped or so heated isn't calculated.", "The remaining notes are on the crystal's structure and ground state.", "The gap in r²SCAN is typically 20 to 30% too narrow, by our tests."], "caution": "Some of these results are doubtful; see the notes after them.", "values": {"net_doping_per_cm3": [1e+18, 1e+19, 1e+20, 1e+21], "seebeck_coefficient_microvolt_per_K": {"300 K": [776, 578, 380, 189], "600 K": [842, 643, 445, 247], "900 K": [872, 674, 476, 277]}, "seebeck_coefficient_with_scattering_by_density_of_states_microvolt_per_K": {"300 K": [727, 529, 334, 159], "600 K": [815, 616, 419, 225], "900 K": [850, 652, 454, 256]}, "conductivity_over_relaxation_time_1e18_per_ohm_m_s": {"300 K": [0.01, 0.1, 1.0, 10], "600 K": [0.0098, 0.098, 0.98, 9.6], "900 K": [0.0087, 0.087, 0.87, 8.6]}, "fermi_level_below_the_valence_band_top_eV": {"300 K": [-0.16, -0.11, -0.04, 0.03], "600 K": [-0.39, -0.27, -0.15, -0.02], "900 K": [-0.62, -0.45, -0.27, -0.08]}, "conductivity_mass_in_electron_masses": {"300 K": [2.7, 2.7, 2.7, 2.7], "600 K": [2.9, 2.9, 2.9, 2.9], "900 K": [3.2, 3.2, 3.2, 3.3]}, "seebeck_mass_in_electron_masses": {"300 K": [8.9, 8.9, 8.9, 8.7], "600 K": [7.4, 7.4, 7.4, 7.1], "900 K": [6.3, 6.3, 6.3, 6.1]}, "highest_power_factor_over_relaxation_time_1e10_W_per_m_K2_s": {"300 K": 37, "600 K": 59, "900 K": 66}, "doping_at_that_power_factor_per_cm3": {"300 K": 1e+21, "600 K": 1e+21, "900 K": 1e+21}, "seebeck_coefficient_at_that_power_factor_microvolt_per_K": {"300 K": 189, "600 K": 247, "900 K": 277}, "gap_of_these_bands_eV": 3.22}, "structure": {"cell": {"a": 8.123}, "sites": [["Li", "4a", 0, 0, 0], ["Ba", "8c", 0.25, 0.25, 0.25], ["Re", "4b", 0.5, 0.5, 0.5], ["O", "24e", 0.2685, 0, 0]], "relaxed_in": "r²SCAN", "starting_structure": "a calculated one from the Materials Project"}, "ground_state": {"method": "r²SCAN", "program": "dft", "energy_above_hull_meV_per_atom": 0, "magnetic_order": "none"}, "notes_on_the_results": {"notes": ["The bands are r²SCAN's, corrected by a fit to HSE06's own levels at 52 k-points. Near the edges the fit misses a point that is left out of it by about 2 meV, on average.", "The bands have a gap of 3.22 eV, against a gap of 2.28 eV in r²SCAN with spin–orbit coupling.", "Within 0.3 eV of their top, the valence bands have maxima at Γ (one valley, shared by 3 bands) and at Γ (one valley, shared by 2 bands, 0.29 eV lower).", "The highest power factor is sought among the dopings of 10¹⁷ to 10²¹ per cm³ that give the coefficient the carriers' own sign, and leave the Fermi level within 0.5 eV of the gap. At 300, 600 and 900 K it is still rising at one of those limits."]}, "run_times": {"this_property": ["r²SCAN+SOC single point with band energies, 3 runs (10 atoms, 4×4×4 k-mesh): from 9 s (bands at 4 k-points) to 15 s (bands at 5 k-points) on 4 vCPUs, summing to 39 s.", "r²SCAN+SOC single point with band energies (10 atoms, 4×4×4 k-mesh, bands at 66 k-points): 11 s on 16 vCPUs (AMD EPYC).", "Gaussian-process model of a hybrid's correction to the bands, 3 runs: 1 to 2 s each on 4 vCPUs (Intel Xeon), summing to 4 s.", "HSE06+SOC single point with band energies, 2 runs (10 atoms, 3×3×3 k-mesh, light settings): 28 s (bands at 28 k-points) and 40 s (bands at 20 k-points) on 16 vCPUs (AMD EPYC).", "BoltzTraP2, band interpolation and Boltzmann transport (10 atoms, 10 bands, 59 irreducible k-points): 7 s on 4 vCPUs (Intel Xeon).", "BoltzTraP2, band interpolation and search for valleys (10 atoms, 10 bands, 59 irreducible k-points): 3 s on 4 vCPUs (Intel Xeon).", "Together these used 25 vCPU-minutes."]}}